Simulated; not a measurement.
{"formula": "Ba2Ga3Al4Sn", "space_group": "P-4m2", "property": "relaxed structure and formation energy", "method": {"name": "r²SCAN", "program": "dft", "known_error": "On alloys and other crystals with few anions or none in our tests, it missed measured formation enthalpies by 0.05 eV per atom and volumes by 1.5% on average. Its competing phases and elements may have used any of our builds. Put on one zero, their energies agreed within 0.13 meV per atom in nine of ten, but about one magnetic run in fifty ended in another state."}, "notes": ["A learned potential took the relaxation's first steps, and DFT finished it. No distortion of lower symmetry was looked for, except any that an order of spins or orbitals brings, so the crystal may be unstable against one.", "The values with spin–orbit coupling rest on a further run, with no atom moved. All the others leave it out.", "The hull is built from a list of measured and predicted phases of these elements, in the same method. Most of those were relaxed by a learned potential and then loosely by DFT, which in a few left the potential's cell as it was.", "The states at the Fermi level are averaged over about 0.1 eV.", "A label such as Ga1 counts that element's sites, in the structure's order.", "Our list of phases has no other structure of this formula, so none was compared.", "r²SCAN puts grey tin, the reference for Sn, about 0.1 eV per atom too far below white tin, the metal (against the real difference in Mehl et al., arXiv:2010.07168). So a metal's formation energy can be about 0.1 eV too high for each Sn atom, as our fit to measured intermetallics also finds, with a wide scatter. That changes its energy above the hull only where elemental Sn is a competing phase."], "structure": {"cell": {"a": 4.669, "c": 10.923}, "sites": [["Ba", "2g", 0, 0.5, 0.2541], ["Ga", "1a", 0, 0, 0], ["Ga", "2g", 0, 0.5, 0.626], ["Al", "1c", 0.5, 0.5, 0.5], ["Al", "1d", 0, 0, 0.5], ["Al", "2g", 0, 0.5, 0.8651], ["Sn", "1b", 0.5, 0.5, 0]], "relaxed_in": "r²SCAN", "before_relaxation": {"source": "a calculated one from the Alexandria database", "space_group": "P-4m2", "cell": {"a": 4.673, "c": 11.092}, "sites": [["Ba", "2g", 0, 0.5, 0.2546], ["Ga", "1a", 0, 0, 0], ["Ga", "2g", 0, 0.5, 0.6253], ["Al", "1c", 0.5, 0.5, 0.5], ["Al", "1d", 0, 0, 0.5], ["Al", "2g", 0, 0.5, 0.8633], ["Sn", "1b", 0.5, 0.5, 0]]}}, "values": {"formation_energy_eV_per_atom": -0.395, "energy_above_hull_meV_per_atom": 37, "cohesive_energy_eV_per_atom": 3.42, "band_gap_eV": 0.0, "states_at_fermi_level_per_eV_per_atom": 0.23, "unenhanced_sommerfeld_coefficient_mJ_per_K2_per_mol_of_atoms": 0.53, "density_g_per_cm3": 4.96, "volume_Å3_per_atom": 23.81, "magnetic_order": "none", "formation_energy_with_spin_orbit_eV_per_atom": -0.396, "band_gap_with_spin_orbit_eV": 0.0, "states_at_fermi_level_with_spin_orbit_per_eV_per_atom": 0.23, "dimensions_of_bonding": 3, "is_polar": false, "nearest_neighbours_Å": {"Ga–Al": 2.61, "Al–Sn": 2.76, "Ba–Al": 3.55}, "neighbours": {"Ba": "8 Al (4 at 3.55 and 4 at 3.56 Å), 6 Ga (4 at 3.55 and 2 at 3.63 Å) and 2 Sn at 3.63 Å", "Ga1": "4 Al at 2.76 Å, 4 Sn at 3.30 Å and 4 Ba at 3.63 Å [distorted cuboctahedron]", "Ga2": "5 Al (1 at 2.61 and 4 at 2.71 Å) and 4 Ba at 3.55 Å", "Al1 and Al2": "4 Ga at 2.71 Å, 4 Al at 3.30 Å and 4 Ba at 3.56 Å", "Al3": "3 Ga (1 at 2.61 and 2 at 2.76 Å), 2 Sn at 2.76 Å and 4 Ba at 3.55 Å", "Sn": "4 Al at 2.76 Å, 4 Ga at 3.30 Å and 4 Ba at 3.63 Å [distorted cuboctahedron]"}, "lowest_mixture_of_other_formulas": [{"formula": "BaGa2Al2", "space_group": "I4/mmm", "share_of_atoms": 0.75, "formation_energy_eV_per_atom": -0.438, "structure_is_from": "the Materials Project"}, {"formula": "BaSn2", "space_group": "P-3m1", "share_of_atoms": 0.15, "formation_energy_eV_per_atom": -0.696, "structure_is_from": "the Materials Project"}, {"formula": "Al", "share_of_atoms": 0.1}], "energy_above_that_mixture_meV_per_atom": 37}, "notes_on_the_results": {"notes": ["The formation energy is relative to bcc Ba, α-Ga, fcc Al and grey Sn.", "No moments survive from a start with parallel spins."]}, "run_times": {"relaxation_and_ground_state": ["The learned potential PET-MAD, first guess at the structure, which DFT may not use (10 atoms): 14 s on 4 vCPUs (Intel Xeon).", "r²SCAN single point, 4 runs (10 atoms): from 8 s (128 k-points, light settings) to 16 s (384 k-points) on 4 vCPUs, summing to 55 s.", "r²SCAN relaxation (10 atoms, 192 k-points, 4 steps): 9 s on 16 vCPUs (AMD EPYC).", "r²SCAN single point with band energies (10 atoms, 196 k-points, bands at 111 k-points): 11 s on 16 vCPUs (AMD EPYC).", "r²SCAN single point with density of states (10 atoms, 72 k-points, 576-point k-mesh for the density of states): 30 s on 4 vCPUs (Intel Xeon).", "r²SCAN+SOC single point with density of states (10 atoms, 72 k-points, 576-point k-mesh for the density of states): 23 s on 16 vCPUs (AMD EPYC).", "Together these used 18 vCPU-minutes."]}}